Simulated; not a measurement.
{"material": "amorphous SiO₂/largely crystalline HfO₂ with an oxide layer of 75% La and 25% Sm", "family": "dipole layers between amorphous silica and largely crystalline hafnia", "design": {"dopant": "La", "codopant": "Sm", "share": 25}, "added_cations_1e14_per_cm2": {"La": 5.44, "Sm": 1.81}, "method": "Learned potentials made this structure. NEP89 quenched the two films, and PET-MAD relaxed them, and then, with every mass set to 25 u, melted the middle of the stack at 5000 K, held it at 3200 K for 4.5 ps, cooled it to 1400 K in 9 ps and then to 100 K, and relaxed it. r²SCAN in our DFT code at 500 eV (PAW, Γ point, dipole correction) then relaxed it for up to 12 steps, towards 0.12 eV/Å. Atoms tagged 0 stayed where the potentials put them, and those tagged 2 moved as one body. The undoped stacks' and crystalline oxides' values were calculated beforehand in our DFT code, with the same PAW files. A threshold shift is the vacuum step of a blank, which is the same stack with a layer of HfO₂, less this stack's. The learned potential is poor for open 4f shells, so it melted Y in place of Sm, and only the DFT relaxation tells the two apart. There Sm is trivalent, with its 4f electrons held in the core, so their levels are left out of the gap.", "check_against_measurements": "This method missed its check: for six elements, differences between mean shifts were 0.32 V off, where 0.25 was allowed and predicting no change gives 0.44. That supports a large change's direction, and not its size. The other quantities are unchecked. No measured shift was compared for Sm.", "limits": "There is no silicon channel, gate metal or fixed charge, and the layer was put at the interface by hand. The potentials have no explicit long-range electrostatics. PET-MAD's energies favour large dipoles more than r²SCAN's do, so it probably exaggerates differences between layers. The slab's free faces can set its gap. The melt's height is fixed by an assumed volume for each oxide, which the added thickness mostly repeats.", "note": "This is one small glass. Its step scatters from glass to glass by 0.6 to 1.2 V, depending on the layer, so only the mean of many is a prediction. A state's shares are as our DFT code divides it among the atoms, and another division would give other shares.", "caution": "Some of these results are doubtful; see the notes after them.", "zero_of_the_shifts": "The blank only adds HfO₂ to HfO₂, which should shift nothing, yet its vacuum step lies 0.26 ± 0.05 V from that of the stack with no layer, for an unknown cause. So the zero of these shifts is unsure by about that much, and those from the blank were mostly more negative than the measured ones.", "threshold_shift_of_all_cells_V": {"mean": -0.629, "standard_error": 0.072, "cells": 127, "mean_from_the_stack_with_no_layer": -0.373}, "r2SCAN": {"vacuum_step_hafnia_less_silica_eV": -0.571, "slab_gap_eV": 4.432, "highest_filled_state_shares": {"O": 0.95, "Si": 0.0, "Hf": 0.04, "La": 0.0, "Sm": 0.0}, "lowest_empty_state_shares": {"O": 0.44, "Si": 0.04, "Hf": 0.21, "La": 0.28, "Sm": 0.02}, "threshold_shift_V": -1.22, "largest_force_left_eV_per_angstrom": 0.062, "dopants": {"La": {"effective_coordination_number": 5.49, "oxygen_bond_angstrom": 2.438, "share_of_its_oxygens_on_Si": 0.45, "share_of_its_oxygens_on_Hf": 0.52}, "Sm": {"effective_coordination_number": 5.93, "oxygen_bond_angstrom": 2.316, "share_of_its_oxygens_on_Si": 0.31, "share_of_its_oxygens_on_Hf": 0.62}}, "Si_O_Si_bridges": 43, "oxygens_on_one_Si": 10, "O_O_bonds": 0}, "structure_from_the_learned_potentials": {"cell_angstrom": [10.5, 10.5, 29.0], "elements": "O O Si O Si O Si O O O O Si O Si O O Si O O O O O O Si O O O O Si O O O Si Si Si O O Si O O Si O Si O O Si Si O O Si O Si Si O Si Si O O O O O O O O O O O Si O O Si Si Hf O O Hf O Hf Hf O O O O O O Hf O Hf O O O O O Hf Hf O Hf Hf O O Hf Hf O O Hf Hf Hf O O Hf O Hf O O O O O O Hf Hf O O O Hf O Hf O O O O O O O O O O O O Hf O O O Hf Hf O La Sm La La O La O O O O O La O O O Sm O O La", "tags": "11100011000100101010111111001111011110100100110001010000101110011011010122222211221222221121222212211121121121211122221212121121112111112112112111111111111111111111", "positions_angstrom": [[3.344, 1.379, 10.615], [3.048, 5.981, 9.748], [0.271, 6.459, 10.702], [10.055, 2.446, 8.86], [4.059, 4.326, 5.91], [10.076, 6.903, 7.702], [3.032, 6.781, 11.153], [7.691, 1.552, 12.191], [9.13, 8.247, 5.824], [6.52, 6.773, 7.665], [8.006, 0.011, 5.756], [4.53, 9.148, 10.341], [5.602, 4.932, 5.844], [1.937, 6.441, 5.602], [0.886, 7.525, 9.649], [5.473, 0.71, 6.493], [7.413, 3.168, 12.064], [7.048, 4.171, 7.897], [7.239, 7.041, 12.5], [9.766, 10.467, 7.608], [8.932, 0.48, 10.089], [5.626, 8.052, 9.891], [4.424, 10.109, 9.087], [4.042, 1.181, 9.155], [4.83, 4.358, 9.565], [9.578, 7.135, 11.59], [3.003, 5.303, 5.064], [2.064, 6.485, 7.228], [8.572, 0.25, 11.653], [6.455, 3.904, 13.159], [2.036, 3.61, 9.33], [3.911, 6.491, 12.46], [3.913, 1.186, 6.337], [8.054, 7.8, 11.337], [6.15, 3.499, 9.164], [4.832, 10.054, 11.696], [1.529, 6.44, 11.766], [9.46, 9.825, 6.118], [7.065, 3.461, 10.501], [7.665, 1.368, 7.95], [1.809, 9.397, 5.86], [8.029, 7.612, 9.706], [6.841, 5.403, 6.842], [6.835, 9.361, 7.869], [7.667, 9.364, 11.647], [0.486, 3.422, 9.869], [6.793, 7.977, 8.724], [0.389, 10.054, 5.334], [3.007, 0.001, 5.627], [3.755, 0.842, 12.146], [3.948, 2.685, 5.618], [3.328, 4.582, 8.987], [1.074, 7.456, 8.063], [0.328, 6.162, 5.297], [9.141, 1.09, 8.624], [9.542, 6.713, 6.175], [0.485, 4.66, 13.437], [3.537, 4.511, 7.391], [5.4, 2.054, 8.954], [5.264, 5.117, 15.384], [10.451, 4.996, 10.055], [3.166, 1.264, 7.782], [1.465, 8.93, 7.423], [2.66, 0.134, 13.106], [3.203, 8.341, 10.748], [2.218, 7.992, 5.098], [0.471, 2.816, 11.396], [6.416, 4.109, 14.815], [8.254, 5.712, 6.062], [10.089, 2.23, 13.966], [6.946, 0.243, 6.999], [10.304, 3.334, 12.822], [9.965, 8.621, 23.498], [2.962, 2.124, 21.93], [8.21, 4.528, 23.925], [8.214, 0.714, 22.41], [9.96, 2.126, 21.927], [4.712, 0.714, 22.413], [5.069, 6.884, 16.501], [7.991, 8.635, 19.454], [2.962, 7.372, 21.913], [1.213, 9.766, 23.93], [3.639, 6.379, 17.968], [8.216, 9.77, 23.931], [9.964, 4.845, 22.11], [6.464, 8.623, 23.502], [6.462, 10.099, 22.121], [1.215, 5.96, 22.393], [10.157, 1.256, 17.979], [8.115, 6.162, 20.239], [4.71, 9.77, 23.936], [0.24, 8.977, 18.881], [9.968, 7.372, 21.91], [2.964, 3.377, 23.511], [6.463, 3.381, 23.506], [8.211, 2.084, 23.882], [2.936, 2.328, 19.766], [9.962, 3.378, 23.509], [9.965, 10.099, 22.114], [9.882, 3.841, 17.086], [3.106, 7.325, 19.806], [6.735, 9.748, 16.45], [4.715, 2.082, 23.886], [5.317, 10.223, 15.201], [6.471, 7.493, 19.74], [1.213, 0.713, 22.409], [9.928, 2.103, 19.799], [1.259, 6.594, 20.142], [1.213, 7.324, 23.869], [9.708, 7.582, 19.76], [1.214, 4.522, 23.926], [1.379, 3.58, 17.122], [3.094, 0.942, 18.249], [8.205, 0.946, 20.296], [6.463, 4.846, 22.105], [8.216, 7.33, 23.864], [6.458, 2.125, 21.926], [2.965, 4.842, 22.112], [4.854, 4.639, 18.691], [8.214, 5.963, 22.391], [9.75, 6.594, 18.018], [4.715, 4.526, 23.927], [1.848, 5.184, 16.088], [2.963, 8.621, 23.501], [1.272, 0.908, 20.25], [4.537, 10.038, 18.814], [1.209, 2.079, 23.883], [4.781, 8.625, 20.221], [6.187, 0.606, 18.031], [5.581, 8.544, 17.767], [6.465, 7.375, 21.912], [6.332, 6.107, 18.106], [6.601, 7.852, 15.458], [8.405, 3.36, 19.693], [4.738, 3.333, 20.161], [6.419, 3.465, 18.178], [4.717, 7.329, 23.864], [4.77, 0.885, 20.291], [6.581, 2.088, 19.715], [2.963, 10.097, 22.117], [6.279, 2.614, 15.414], [4.708, 6.035, 20.269], [4.714, 5.961, 22.392], [1.214, 10.483, 18.142], [3.33, 3.551, 17.992], [9.092, 6.163, 13.997], [2.209, 5.98, 14.078], [4.098, 1.694, 15.298], [8.689, 2.2, 15.974], [8.827, 3.951, 12.384], [5.307, 8.288, 13.528], [3.706, 7.454, 15.157], [1.787, 2.09, 15.9], [4.42, 1.972, 13.04], [7.877, 4.661, 15.322], [1.246, 9.659, 16.347], [1.197, 7.377, 16.958], [1.155, 3.279, 19.277], [9.826, 10.356, 12.524], [0.492, 7.238, 14.665], [8.292, 4.945, 18.218], [8.419, 10.454, 15.783], [2.783, 8.898, 18.575], [0.669, 0.059, 14.287]]}, "structure_after_r2SCAN": {"cell_angstrom": [10.5, 10.5, 29.0], "elements": "O O Si O Si O Si O O O O Si O Si O O Si O O O O O O Si O O O O Si O O O Si Si Si O O Si O O Si O Si O O Si Si O O Si O Si Si O Si Si O O O O O O O O O O O Si O O Si Si Hf O O Hf O Hf Hf O O O O O O Hf O Hf O O O O O Hf Hf O Hf Hf O O Hf Hf O O Hf Hf Hf O O Hf O Hf O O O O O O Hf Hf O O O Hf O Hf O O O O O O O O O O O O Hf O O O Hf Hf O La Sm La La O La O O O O O La O O O Sm O O La", "tags": "11100011000100101010111111001111011110100100110001010000101110011011010122222211221222221121222212211121121121211122221212121121112111112112112111111111111111111111", "positions_angstrom": [[3.453, 1.314, 10.634], [3.132, 5.997, 9.586], [0.397, 6.347, 10.66], [10.055, 2.446, 8.86], [4.059, 4.326, 5.91], [10.076, 6.903, 7.702], [3.151, 6.736, 11.012], [7.799, 1.318, 12.159], [9.13, 8.247, 5.824], [6.52, 6.773, 7.665], [8.006, 0.011, 5.756], [4.56, 9.115, 10.282], [5.602, 4.932, 5.844], [1.937, 6.441, 5.602], [0.934, 7.483, 9.643], [5.473, 0.71, 6.493], [7.556, 2.926, 11.975], [7.048, 4.171, 7.897], [7.355, 6.741, 12.286], [9.766, 10.467, 7.608], [8.922, 0.37, 10.028], [5.641, 7.995, 9.875], [4.412, 10.054, 9.015], [4.063, 1.134, 9.138], [4.881, 4.292, 9.586], [9.707, 7.004, 11.539], [3.003, 5.303, 5.064], [2.064, 6.485, 7.228], [8.707, 0.051, 11.602], [6.626, 3.671, 13.08], [2.128, 3.546, 9.33], [4.139, 6.333, 12.189], [3.913, 1.186, 6.337], [8.189, 7.628, 11.254], [6.19, 3.428, 9.145], [5.019, 9.986, 11.587], [1.689, 6.292, 11.662], [9.46, 9.825, 6.118], [7.145, 3.263, 10.438], [7.665, 1.368, 7.95], [1.809, 9.397, 5.86], [8.086, 7.592, 9.627], [6.841, 5.403, 6.842], [6.835, 9.361, 7.869], [7.797, 9.16, 11.693], [0.573, 3.332, 9.843], [6.793, 7.977, 8.724], [0.389, 10.054, 5.334], [3.007, 0.001, 5.627], [3.916, 0.695, 12.124], [3.948, 2.685, 5.618], [3.395, 4.533, 8.978], [1.074, 7.456, 8.063], [0.328, 6.162, 5.297], [9.141, 1.09, 8.624], [9.542, 6.713, 6.175], [0.629, 4.364, 13.313], [3.537, 4.511, 7.391], [5.405, 2.011, 8.889], [5.587, 4.438, 15.462], [10.543, 4.898, 10.025], [3.166, 1.264, 7.782], [1.465, 8.93, 7.423], [2.873, -0.184, 12.968], [3.231, 8.324, 10.715], [2.218, 7.992, 5.098], [0.628, 2.604, 11.295], [6.776, 3.608, 14.723], [8.254, 5.712, 6.062], [10.302, 1.893, 13.846], [6.946, 0.243, 6.999], [10.447, 3.035, 12.736], [10.572, 7.943, 23.148], [3.568, 1.445, 21.58], [8.817, 3.849, 23.575], [8.82, 0.035, 22.06], [10.566, 1.448, 21.577], [5.319, 0.035, 22.063], [5.547, 6.343, 16.224], [8.567, 7.982, 19.061], [3.568, 6.693, 21.563], [1.82, 9.087, 23.58], [4.16, 5.777, 17.662], [8.823, 9.092, 23.581], [10.57, 4.166, 21.76], [7.07, 7.944, 23.152], [7.068, 9.42, 21.771], [1.822, 5.281, 22.043], [10.678, 0.596, 17.684], [8.72, 5.544, 19.91], [5.316, 9.091, 23.586], [0.824, 8.365, 18.537], [10.575, 6.694, 21.56], [3.57, 2.699, 23.161], [7.069, 2.702, 23.156], [8.818, 1.406, 23.532], [3.532, 1.701, 19.42], [10.568, 2.7, 23.159], [10.571, 9.42, 21.764], [10.388, 3.156, 16.794], [3.694, 6.692, 19.486], [7.318, 9.104, 16.145], [5.321, 1.404, 23.536], [5.85, 9.689, 15.003], [7.05, 6.855, 19.429], [1.82, 0.034, 22.059], [10.491, 1.476, 19.474], [1.849, 5.962, 19.789], [1.82, 6.645, 23.519], [10.297, 6.971, 19.429], [1.82, 3.843, 23.576], [1.864, 3.036, 16.839], [3.72, 0.326, 17.879], [8.796, 0.289, 19.949], [7.07, 4.167, 21.755], [8.823, 6.651, 23.514], [7.065, 1.446, 21.576], [3.572, 4.164, 21.762], [5.41, 4.0, 18.27], [8.82, 5.284, 22.041], [10.362, 6.013, 17.684], [5.321, 3.848, 23.577], [2.301, 4.653, 15.841], [3.57, 7.942, 23.151], [1.884, 0.277, 19.899], [5.121, 9.403, 18.506], [1.816, 1.4, 23.533], [5.377, 7.994, 19.907], [6.812, -0.004, 17.7], [6.144, 7.947, 17.454], [7.072, 6.697, 21.562], [6.851, 5.53, 17.79], [7.128, 7.254, 15.123], [8.951, 2.704, 19.37], [5.304, 2.713, 19.771], [6.981, 2.803, 17.811], [5.323, 6.65, 23.514], [5.359, 0.255, 19.953], [7.173, 1.447, 19.377], [3.57, 9.418, 21.767], [6.736, 2.052, 15.13], [5.292, 5.378, 19.915], [5.32, 5.283, 22.042], [1.79, 9.902, 17.846], [3.892, 2.885, 17.578], [9.285, 5.924, 13.949], [2.537, 5.487, 13.803], [4.518, 1.166, 15.354], [8.982, 1.614, 15.862], [8.986, 3.66, 12.27], [5.585, 8.011, 13.286], [4.167, 6.958, 14.943], [2.207, 1.541, 15.639], [4.561, 1.765, 13.092], [8.222, 4.203, 15.222], [1.896, 9.157, 16.036], [1.786, 6.875, 16.685], [1.74, 2.659, 18.968], [10.046, 10.149, 12.318], [0.812, 6.824, 14.495], [8.838, 4.375, 17.864], [8.991, 9.826, 15.447], [3.361, 8.311, 18.307], [0.924, -0.344, 14.138]]}, "notes_on_the_results": {"known_limit": "Where our DFT code holds a lanthanide's 4f shell in the core, it uses pslibrary's PAW files with an added f projector. That projector was set by agreement with VASP, so a repeat in VASP isn't wholly independent. "}, "run_times": ["melt and quench of 2 cells with the learned potential PET-MAD, 64 runs (164 atoms): 2,258 to 6,462 s each on 4 vCPUs (AMD EPYC, Intel Xeon).", "r²SCAN relaxation in our DFT code, 128 runs (164 atoms): 135 to 974 s each on 16 vCPUs (AMD EPYC, Intel Xeon).", "HSE06 single point in our DFT code, 4 runs (164 atoms): 419 to 680 s each on 16 vCPUs (AMD EPYC, Intel Xeon)."]}